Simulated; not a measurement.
{"material": "Al₀.₆₈₇₅Ga₀.₃₁₂₅N/In₀.₁₈₇₅Al₀.₈₁₂₅N on GaN(0001)", "family": "junctions of wurtzite nitrides and oxides", "design": {"substrate": "GaN", "face": "0001", "first": "Al0.6875Ga0.3125N", "second": "In0.1875Al0.8125N"}, "junction": "Al₀.₆₈₇₅Ga₀.₃₁₂₅N/In₀.₁₈₇₅Al₀.₈₁₂₅N on GaN(0001)", "substrate": "GaN", "face": "0001", "method": "VASP 6.6.1, with our DFT code for larger cells. Each layer is strained to the substrate's lattice and relaxed in r²SCAN+rVV10. Its band edges are HSE06's, plus the shift that spin–orbit coupling gives the valence edge in r²SCAN. A superlattice of the two, relaxed in r²SCAN, lines them up. An alloy's conduction edge is the centre of its lowest unfolded valley. For the second layer, our DFT code then relaxed the small cell and several random ones of 256 atoms in r²SCAN+rVV10, under the same strain, and calculated their levels in HSE06. The random cells' mean edges take the place of the small cell's. They are lined up with that cell by the mean potential at their atoms. The two programs' energies are matched at the small cell's highest filled and lowest empty levels, and our DFT code's unfolded weights are scaled to match VASP's in the small cell. The superlattice, the spin–orbit shift and the structures that are shown are the small cell's.", "check_against_measurements": {"summary": "Against ten measured wurtzite junctions, all with GaN or ZnO as one side, changes in the barrier for holes were worse than predicting none. That comes from ScAlN on GaN, which missed a second-hand value (Jin et al., 2020, as quoted by Lonergan et al., 2026) by 0.79 eV. Our DFT code gives the same barrier within 0.01, and the cause is unchecked. Scandium was left out of these rules after that was seen. The other nine missed by 0.07 on average, where their measured barriers average only 0.11 and none is over 0.25, so they miss the bar too. Of four barriers for electrons, two came out at about half the measured value, and one at over twice it. Larger barriers are unchecked, and the gaps weren't scored.", "properties": {"barrier for electrons": {"bar": "missed, with only four measured junctions against the six needed, which were 0.18 eV off on barriers that average 0.33", "least_change_taken_as_resolved": "0.35 eV"}, "barrier for holes": {"bar": "missed, with an error in a change of 0.25 eV, or 0.09 without one junction with scandium, where predicting no change has 0.17 and the bar is half of that", "least_change_taken_as_resolved": "0.35 eV"}}, "failed": {"barrier for holes, counting one junction with scandium, which was then left out of the family": "an error in a change of 0.25 eV, against a bar of 0.09 and 0.17 for predicting no change"}}, "limits": "The atoms are at rest and the interfaces abrupt. Each layer is taken as coherent and uniform, whether or not it could be grown so. This method's gaps are mostly too small, by up to about 0.3 eV in cubic III–V compounds, 0.5 in cubic II–VI ones and 0.9 in ZnO, so it can close a narrow gap that is really open. On this polar face the layers' polarisation gives them fields. The barriers are the steps at the interfaces, without those. In the second layer, the small cell lines indium up in a chain, which tends to lift and split its top valence levels. That is why the edges are from larger cells. The splitting and the structures that are shown, the superlattice's too, have the chain, and aren't the random alloy's. The random cells' standard errors are only from the scatter between them, and their edges aren't known to have converged with their size. In the second layer, the highest level of some random cells is a tail state with little of Γ's weight, and their band itself lies lower. The alloy of the first layer has only its small cell. An alloy's small cell can split its top valence bands without any strain, which lifts its valence edge. The small cell also mixes the valleys, so the conduction edge can lie 0.3 eV or more above the cell's lowest level, and is then uncertain by about 0.1. The line-up is the mean over two cuts of the alloy's cell, of which the first is shown. The check against measurements was made without the larger cells, so it doesn't test that step.", "definition": "A barrier is the step in energy that a carrier meets in passing from the first layer into the second, as the mean of the superlattice's two interfaces. For electrons it is the second layer's conduction edge less the first's, and for holes the first layer's valence edge less the second's.", "barriers_eV": {"HSE06": {"electrons": -0.544, "holes": 0.001}, "HSE06 with spin–orbit coupling": {"electrons": -0.544, "holes": 0.005}}, "alignment_as_calculated": "of type II, with electrons in the second layer and holes in the first, whose edges lie 3.90 eV apart, though its smaller barrier is near enough to zero for the method's error to change the type", "fields_along_0001_in_the_superlattices_layers_MV_per_cm": [1.9, -1.5], "first_layer": {"material": "Al0.6875Ga0.3125N", "cell": "one special quasirandom structure of 32 atoms", "unstrained_a_by_Vegards_law_A": 3.127, "mean_strain_in_plane_percent": 1.76, "strain_along_growth_axis_percent": -0.78, "mean_tensile_stress_in_plane_GPa": 8.1, "mean_bond_lengths_A": {"Al–N": 1.91, "Ga–N": 1.959}, "band_gap_eV": {"HSE06": 4.448, "HSE06 with spin–orbit coupling": 4.447}, "HSE06_valleys_above_conduction_edge_eV": {"Γ": [0.0], "U": [1.41, 1.42, 1.42], "K": [1.91], "M": [2.0, 2.0, 2.01]}, "r2SCAN_splitting_of_top_two_valence_bands_by_strain_and_the_cells_low_symmetry_eV": 0.173, "structure_before_relaxing": {"cell_A": [[6.364, 0.0, 0.0], [-3.182, 5.511, 0.0], [0.0, 0.0, 9.967]], "symbols": ["Al", "N", "Al", "N", "Al", "N", "Ga", "N", "Al", "N", "Al", "N", "Al", "N", "Ga", "N", "Al", "N", "Ga", "N", "Al", "N", "Ga", "N", "Ga", "N", "Al", "N", "Al", "N", "Al", "N"], "positions_A": [[0.0, 1.837, 1.246], [0.0, 1.837, 3.115], [1.591, 0.919, 3.738], [1.591, 0.919, 0.623], [0.0, 1.837, 6.229], [0.0, 1.837, 8.098], [1.591, 0.919, 8.721], [1.591, 0.919, 5.607], [-1.591, 4.593, 1.246], [-1.591, 4.593, 3.115], [0.0, 3.674, 3.738], [0.0, 3.674, 0.623], [-1.591, 4.593, 6.229], [-1.591, 4.593, 8.098], [0.0, 3.674, 8.721], [0.0, 3.674, 5.607], [3.182, 1.837, 1.246], [3.182, 1.837, 3.115], [4.773, 0.919, 3.738], [4.773, 0.919, 0.623], [3.182, 1.837, 6.229], [3.182, 1.837, 8.098], [4.773, 0.919, 8.721], [4.773, 0.919, 5.607], [1.591, 4.593, 1.246], [1.591, 4.593, 3.115], [3.182, 3.674, 3.738], [3.182, 3.674, 0.623], [1.591, 4.593, 6.229], [1.591, 4.593, 8.098], [3.182, 3.674, 8.721], [3.182, 3.674, 5.607]]}, "structure_after_relaxing": {"cell_A": [[6.364, 0.0, 0.0], [-3.182, 5.511, 0.0], [0.0, 0.0, 9.993]], "symbols": ["Al", "N", "Al", "N", "Al", "N", "Ga", "N", "Al", "N", "Al", "N", "Al", "N", "Ga", "N", "Al", "N", "Ga", "N", "Al", "N", "Ga", "N", "Ga", "N", "Al", "N", "Al", "N", "Al", "N"], "positions_A": [[0.004, 1.838, 1.248], [0.035, 1.859, 3.147], [1.593, 0.918, 3.724], [1.591, 0.915, 0.702], [0.007, 1.839, 6.196], [0.006, 1.837, 8.085], [1.591, 0.915, 8.723], [1.594, 0.917, 5.628], [-1.595, 4.59, 1.248], [-1.594, 4.591, 3.158], [-0.006, 3.674, 3.734], [-0.038, 3.655, 0.682], [-1.594, 4.593, 6.197], [-1.627, 4.575, 8.096], [-0.005, 3.675, 8.713], [-0.002, 3.676, 5.637], [3.179, 1.844, 1.236], [3.146, 1.863, 3.136], [4.77, 0.925, 3.737], [4.774, 0.959, 0.686], [3.175, 1.842, 6.21], [3.176, 1.878, 8.107], [4.773, 0.921, 8.711], [4.77, 0.919, 5.693], [1.598, 4.586, 1.238], [1.593, 4.552, 3.193], [3.187, 3.672, 3.738], [3.223, 3.655, 0.626], [1.593, 4.585, 6.208], [1.626, 4.57, 8.112], [3.186, 3.674, 8.714], [3.184, 3.672, 5.634]]}}, "second_layer": {"material": "In0.1875Al0.8125N", "cell": "one special quasirandom structure of 32 atoms, and 12 random cells of 256 for its edges", "unstrained_a_by_Vegards_law_A": 3.184, "mean_strain_in_plane_percent": -0.06, "strain_along_growth_axis_percent": 0.4, "mean_tensile_stress_in_plane_GPa": 0.3, "mean_bond_lengths_A": {"Al–N": 1.908, "In–N": 2.101}, "band_gap_eV": {"HSE06": 3.904, "HSE06 with spin–orbit coupling": 3.908}, "standard_errors_of_the_random_cells_mean_eV": {"valence_edge": 0.02, "conduction_edge": 0.005, "gap": 0.024}, "small_cells_HSE06_valleys_above_its_own_conduction_edge_eV": {"Γ": [0.0], "U": [1.66, 1.71, 1.66], "K": [2.11], "M": [2.46, 2.54, 2.46]}, "small_cells_r2SCAN_splitting_of_top_two_valence_bands_by_strain_and_its_low_symmetry_eV": 0.318, "small_cells_own_highest_level_above_the_valence_edge_eV": 0.244, "structure_before_relaxing": {"cell_A": [[6.364, 0.0, 0.0], [-3.182, 5.511, 0.0], [0.0, 0.0, 10.224]], "symbols": ["In", "N", "Al", "N", "Al", "N", "Al", "N", "Al", "N", "Al", "N", "Al", "N", "Al", "N", "In", "N", "Al", "N", "Al", "N", "Al", "N", "Al", "N", "In", "N", "Al", "N", "Al", "N"], "positions_A": [[0.0, 1.837, 1.278], [0.0, 1.837, 3.195], [1.591, 0.919, 3.834], [1.591, 0.919, 0.639], [0.0, 1.837, 6.39], [0.0, 1.837, 8.307], [1.591, 0.919, 8.946], [1.591, 0.919, 5.751], [-1.591, 4.593, 1.278], [-1.591, 4.593, 3.195], [0.0, 3.674, 3.834], [0.0, 3.674, 0.639], [-1.591, 4.593, 6.39], [-1.591, 4.593, 8.307], [0.0, 3.674, 8.946], [0.0, 3.674, 5.751], [3.182, 1.837, 1.278], [3.182, 1.837, 3.195], [4.773, 0.919, 3.834], [4.773, 0.919, 0.639], [3.182, 1.837, 6.39], [3.182, 1.837, 8.307], [4.773, 0.919, 8.946], [4.773, 0.919, 5.751], [1.591, 4.593, 1.278], [1.591, 4.593, 3.195], [3.182, 3.674, 3.834], [3.182, 3.674, 0.639], [1.591, 4.593, 6.39], [1.591, 4.593, 8.307], [3.182, 3.674, 8.946], [3.182, 3.674, 5.751]]}, "structure_after_relaxing": {"cell_A": [[6.364, 0.0, 0.0], [-3.182, 5.511, 0.0], [0.0, 0.0, 10.261]], "symbols": ["In", "N", "Al", "N", "Al", "N", "Al", "N", "Al", "N", "Al", "N", "Al", "N", "Al", "N", "In", "N", "Al", "N", "Al", "N", "Al", "N", "Al", "N", "In", "N", "Al", "N", "Al", "N"], "positions_A": [[-0.0, 1.834, 1.306], [-0.0, 1.836, 3.461], [1.603, 0.891, 3.937], [1.574, 0.777, 0.466], [-0.0, 1.843, 6.389], [-0.0, 1.852, 8.305], [1.583, 0.904, 8.876], [1.594, 0.895, 5.847], [-1.572, 4.61, 1.198], [-1.461, 4.681, 3.131], [0.0, 3.717, 3.866], [0.0, 3.8, 0.558], [-1.576, 4.587, 6.458], [-1.58, 4.581, 8.331], [0.0, 3.685, 8.922], [-0.0, 3.694, 5.791], [3.182, 1.816, 1.251], [3.182, 1.692, 3.383], [4.761, 0.891, 3.937], [4.79, 0.777, 0.466], [3.182, 1.82, 6.452], [3.182, 1.837, 8.354], [4.781, 0.904, 8.876], [4.77, 0.895, 5.847], [1.572, 4.61, 1.198], [1.461, 4.681, 3.131], [3.182, 3.719, 3.877], [3.182, 3.816, 0.589], [1.576, 4.587, 6.458], [1.58, 4.581, 8.331], [3.182, 3.694, 8.915], [3.182, 3.674, 6.004]]}}, "superlattice_before_relaxing": {"cell_A": [[6.364, 0.0, 0.0], [-3.182, 5.511, 0.0], [0.0, 0.0, 30.381]], "symbols": ["Al", "N", "Al", "N", "Al", "N", "Ga", "N", "Al", "N", "Al", "N", "Al", "N", "Ga", "N", "Al", "N", "Ga", "N", "Al", "N", "Ga", "N", "Ga", "N", "Al", "N", "Al", "N", "Al", "N", "Al", "N", "Al", "N", "Al", "N", "Al", "N", "Al", "N", "Ga", "N", "Ga", "N", "Al", "N", "In", "N", "Al", "N", "Al", "N", "Al", "N", "Al", "N", "Al", "N", "Al", "N", "Al", "N", "In", "N", "Al", "N", "Al", "N", "Al", "N", "Al", "N", "In", "N", "Al", "N", "Al", "N", "In", "N", "Al", "N", "Al", "N", "Al", "N", "In", "N", "Al", "N", "Al", "N", "In", "N"], "positions_A": [[0.004, 1.838, 1.248], [0.035, 1.859, 3.147], [1.593, 0.918, 3.724], [1.591, 0.915, 0.702], [0.007, 1.839, 6.196], [0.006, 1.837, 8.085], [1.591, 0.915, 8.723], [1.594, 0.917, 5.628], [-1.595, 4.59, 1.248], [-1.594, 4.591, 3.158], [-0.006, 3.674, 3.734], [-0.038, 3.655, 0.682], [-1.594, 4.593, 6.197], [-1.627, 4.575, 8.096], [-0.005, 3.675, 8.713], [-0.002, 3.676, 5.637], [3.179, 1.844, 1.236], [3.146, 1.863, 3.136], [4.77, 0.925, 3.737], [4.774, 0.959, 0.686], [3.175, 1.842, 6.21], [3.176, 1.878, 8.107], [4.773, 0.921, 8.711], [4.77, 0.919, 5.693], [1.598, 4.586, 1.238], [1.593, 4.552, 3.193], [3.187, 3.672, 3.738], [3.223, 3.655, 0.626], [1.593, 4.585, 6.208], [1.626, 4.57, 8.112], [3.186, 3.674, 8.714], [3.184, 3.672, 5.634], [0.004, 1.838, 11.241], [0.035, 1.859, 13.14], [1.593, 0.918, 13.717], [1.591, 0.915, 10.695], [-1.595, 4.59, 11.241], [-1.594, 4.591, 13.151], [-0.006, 3.674, 13.727], [-0.038, 3.655, 10.675], [3.179, 1.844, 11.229], [3.146, 1.863, 13.129], [4.77, 0.925, 13.73], [4.774, 0.959, 10.679], [1.598, 4.586, 11.231], [1.593, 4.552, 13.186], [3.187, 3.672, 13.731], [3.223, 3.655, 10.619], [-0.0, 1.834, 16.295], [-0.0, 1.836, 18.451], [1.603, 0.891, 18.926], [1.574, 0.777, 15.456], [0.0, 1.843, 21.378], [-0.0, 1.852, 23.294], [1.583, 0.904, 23.866], [1.594, 0.895, 20.836], [-1.572, 4.61, 16.188], [-1.461, 4.681, 18.121], [-0.0, 3.717, 18.856], [0.0, 3.8, 15.547], [-1.576, 4.587, 21.447], [-1.58, 4.581, 23.321], [0.0, 3.685, 23.912], [0.0, 3.694, 20.781], [3.182, 1.816, 16.241], [3.182, 1.692, 18.373], [4.761, 0.891, 18.926], [4.79, 0.777, 15.456], [3.182, 1.82, 21.442], [3.182, 1.837, 23.343], [4.781, 0.904, 23.866], [4.77, 0.895, 20.836], [1.572, 4.61, 16.188], [1.461, 4.681, 18.121], [3.182, 3.719, 18.867], [3.182, 3.816, 15.579], [1.576, 4.587, 21.447], [1.58, 4.581, 23.321], [3.182, 3.694, 23.905], [3.182, 3.674, 20.994], [-0.0, 1.834, 26.556], [-0.0, 1.836, 28.712], [1.603, 0.891, 29.187], [1.574, 0.777, 25.717], [-1.572, 4.61, 26.448], [-1.461, 4.681, 28.381], [-0.0, 3.717, 29.117], [0.0, 3.8, 25.808], [3.182, 1.816, 26.502], [3.182, 1.692, 28.633], [4.761, 0.891, 29.187], [4.79, 0.777, 25.717], [1.572, 4.61, 26.448], [1.461, 4.681, 28.381], [3.182, 3.719, 29.128], [3.182, 3.816, 25.839]]}, "superlattice_after_relaxing": {"cell_A": [[6.364, 0.0, 0.0], [-3.182, 5.511, 0.0], [0.0, 0.0, 30.381]], "symbols": ["Al", "N", "Al", "N", "Al", "N", "Ga", "N", "Al", "N", "Al", "N", "Al", "N", "Ga", "N", "Al", "N", "Ga", "N", "Al", "N", "Ga", "N", "Ga", "N", "Al", "N", "Al", "N", "Al", "N", "Al", "N", "Al", "N", "Al", "N", "Al", "N", "Al", "N", "Ga", "N", "Ga", "N", "Al", "N", "In", "N", "Al", "N", "Al", "N", "Al", "N", "Al", "N", "Al", "N", "Al", "N", "Al", "N", "In", "N", "Al", "N", "Al", "N", "Al", "N", "Al", "N", "In", "N", "Al", "N", "Al", "N", "In", "N", "Al", "N", "Al", "N", "Al", "N", "In", "N", "Al", "N", "Al", "N", "In", "N"], "positions_A": [[0.002, 1.837, 1.208], [0.038, 1.86, 3.119], [1.59, 0.917, 3.735], [1.591, 0.889, 0.673], [0.008, 1.834, 6.206], [0.007, 1.834, 8.081], [1.596, 0.916, 8.714], [1.59, 0.918, 5.627], [-1.576, 4.592, 1.301], [-1.575, 4.591, 3.188], [-0.004, 3.663, 3.759], [-0.043, 3.671, 0.614], [-1.596, 4.59, 6.187], [-1.626, 4.578, 8.078], [-0.004, 3.677, 8.689], [-0.001, 3.666, 5.645], [3.178, 1.808, 1.264], [3.148, 1.838, 3.152], [4.779, 0.925, 3.748], [4.77, 0.933, 0.661], [3.176, 1.84, 6.202], [3.178, 1.876, 8.089], [4.772, 0.922, 8.701], [4.775, 0.919, 5.692], [1.569, 4.586, 1.293], [1.581, 4.55, 3.226], [3.19, 3.661, 3.726], [3.22, 3.653, 0.834], [1.598, 4.581, 6.199], [1.628, 4.572, 8.093], [3.188, 3.673, 8.687], [3.186, 3.667, 5.621], [0.006, 1.85, 11.213], [0.038, 1.88, 13.103], [1.589, 0.908, 13.642], [1.595, 0.921, 10.679], [-1.595, 4.587, 11.2], [-1.595, 4.585, 13.09], [-0.005, 3.698, 13.69], [-0.035, 3.659, 10.636], [3.182, 1.858, 11.213], [3.149, 1.886, 13.113], [4.78, 0.918, 13.658], [4.774, 0.964, 10.661], [1.602, 4.582, 11.192], [1.598, 4.547, 13.13], [3.191, 3.705, 13.719], [3.225, 3.656, 10.579], [0.014, 1.846, 16.332], [0.001, 1.838, 18.489], [1.601, 0.894, 18.961], [1.58, 0.776, 15.493], [-0.003, 1.843, 21.393], [-0.003, 1.852, 23.302], [1.582, 0.903, 23.858], [1.591, 0.895, 20.864], [-1.568, 4.617, 16.233], [-1.458, 4.685, 18.161], [-0.001, 3.716, 18.891], [-0.001, 3.811, 15.588], [-1.579, 4.585, 21.462], [-1.581, 4.58, 23.329], [-0.002, 3.685, 23.908], [-0.003, 3.694, 20.808], [3.171, 1.825, 16.292], [3.179, 1.695, 18.42], [4.761, 0.892, 18.953], [4.787, 0.784, 15.564], [3.181, 1.82, 21.452], [3.181, 1.838, 23.349], [4.778, 0.902, 23.861], [4.77, 0.895, 20.859], [1.57, 4.608, 16.242], [1.458, 4.677, 18.166], [3.184, 3.723, 18.894], [3.185, 3.825, 15.641], [1.575, 4.586, 21.46], [1.577, 4.581, 23.327], [3.179, 3.694, 23.9], [3.181, 3.675, 21.017], [-0.001, 1.833, 26.53], [0.0, 1.834, 28.679], [1.6, 0.887, 29.148], [1.572, 0.775, 25.704], [-1.575, 4.609, 26.425], [-1.463, 4.68, 28.35], [-0.007, 3.713, 29.077], [-0.001, 3.8, 25.798], [3.178, 1.817, 26.476], [3.178, 1.692, 28.605], [4.76, 0.894, 29.144], [4.787, 0.774, 25.709], [1.57, 4.609, 26.432], [1.459, 4.678, 28.364], [3.184, 3.718, 29.091], [3.179, 3.818, 25.829]]}, "run_times": ["r²SCAN+rVV10 relaxation of the 32-atom cell in our DFT code (32 atoms): 11 s on 16 vCPUs (AMD EPYC).", "HSE06 levels of the 32-atom cell in our DFT code (32 atoms): 21 s on 16 vCPUs (AMD EPYC).", "r²SCAN+rVV10 relaxation of a random cell of 256 atoms in our DFT code, 12 runs (256 atoms): 112 to 418 s each on 32 vCPUs (AMD EPYC, Intel Xeon).", "HSE06 levels of a random cell of 256 atoms in our DFT code, 12 runs (256 atoms): 11 to 21 s each on one H200."]}